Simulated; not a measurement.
{"material": "amorphous Ti₅₄Ba₂₄Nb₂₂ oxide", "family": "optical oxide films and glasses", "design": {"base": "Ti", "second": "Nb", "second_percent": 22, "third": "Ba", "third_percent": 24, "fourth": null, "fourth_percent": 0}, "nominal_atomic_percent": {"Ba": 8.36, "Nb": 7.67, "O": 65.16, "Ti": 18.82}, "method": "The learned potential PET-MAD-S 1.6 cooled 6 melts of about 101 atoms (starting temperature 3200 to 3900 K) at 71 to 85 K/ps, with its pressure corrected to DFT's, to 45% of their starting temperature, and then to 300 K in a few ps. r²SCAN+rVV10 then relaxed each glass's atoms and volume at 0 K. Springs kept the hot anions from pairing. So fast a quench leaves more disorder than a real glass has, and the composition may really crystallise or unmix. VASP then calculated the cells in r²SCAN+rVV10 at one k-point, without spin. A cell counts as relaxed if no force is over 0.15 eV/Å. A learned potential proposes how the ions follow a strain or a field, and directions in which it slides are pinned. That can leave one cell's modulus a fifth too high. The moduli are Voigt's averages, an upper bound. Neighbours are counted within 1.32 times the cation's usual distance to its three nearest anions, and their means are over the cations. The mean bond length averages each kind of bond's median. The formation energy is from the elements' crystals and molecules, whose runs had their own cutoff and k-meshes, with no correction. The electrons' responses are plain r²SCAN's. The spectrum is of independent electrons on a finer mesh, with the empty bands raised by HSE06's shift. Tauc's line is fitted where α is 30,000 to 200,000 per cm, and no gap is given where it ends well below the cells' lowest transitions. The index is at 633 nm, from ε∞ in a finite field, with that spectrum's dispersion.", "check_against_measurements": {"summary": "Against measurements on dense films and bulk glasses of oxides and oxynitrides, this method's mean error, and its root-mean-square error in a change, were: density 1% low and 5% (45 cases); Young's modulus 18% low and 21% (29 cases); index 1% high and 3% (34 cases); dielectric constant κ 3% low and 37% (76 cases); Tauc gap 13% low and 23% (31 cases, and 1 with no value). Over amorphous materials of all sorts, they were 1% high and 2% for 50 bond lengths, and 1% high and 13% for 53 coordination numbers. No formation energy or thermal conductivity was compared.", "properties": {"density": {"bar": "met", "least_change_taken_as_resolved": "12%"}, "Young's modulus": {"bar": "missed, with an error in a change of 21% (23% among films), against a bar of 11% and 64% for predicting no change", "least_change_taken_as_resolved": "26%"}, "refractive index": {"bar": "missed, with an error in a change of 4.1% among films, against a bar of 3.5% and 19% for predicting no change", "least_change_taken_as_resolved": "7%"}, "dielectric constant κ": {"bar": "missed, with an error in a change of 37% (45% among films), against a bar of 15% and 90% for predicting no change", "least_change_taken_as_resolved": "57%"}, "Tauc gap": {"bar": "missed, with an error in a change of 23%, against a bar of 9% and 39% for predicting no change", "least_change_taken_as_resolved": "26%"}, "mean bond length": {"bar": "missed, with an error in a change of 2.7% among films, against a bar of 2% and 22% for predicting no change", "least_change_taken_as_resolved": "4%"}, "mean coordination number": {"bar": "missed, with an error in a change of 13% (15% among films), against a bar of 10% and 69% for predicting no change", "least_change_taken_as_resolved": "17%"}}}, "density_g_per_cm3": {"mean": 4.486, "standard_error": 0.053, "cells": 6}, "youngs_modulus_gpa": {"mean": 75.547, "standard_error": 3.172, "cells": 6}, "refractive_index": {"mean": 2.137, "standard_error": 0.015, "cells": 4}, "static_dielectric_constant": {"mean": 21.616, "standard_error": 0.769, "cells": 4}, "tauc_gap_ev": {"mean": 4.295, "standard_error": 0.021, "cells": 4}, "mean_coordination": {"mean": 6.217, "standard_error": 0.055, "cells": 6}, "mean_bond_length_angstrom": {"mean": 2.222, "standard_error": 0.008, "cells": 6}, "formation_energy_ev_per_atom": {"mean": -3.257, "standard_error": 0.007, "cells": 6}, "reuss_lower_bound_on_youngs_modulus_gpa": 69.658, "neighbours": {"Ba": {"O": {"number": 8.549, "median_distance_angstrom": 2.795}}, "Nb": {"O": {"number": 5.587, "median_distance_angstrom": 1.965}}, "O": {"Ba": {"number": 1.101, "median_distance_angstrom": 2.795}, "Nb": {"number": 0.649, "median_distance_angstrom": 1.965}, "Ti": {"number": 1.578, "median_distance_angstrom": 1.927}}, "Ti": {"O": {"number": 5.435, "median_distance_angstrom": 1.927}}}, "spectrum": {"note": "Near and below the gap it includes the defect states that so fast a quench leaves.", "photon_energy_ev": [3.3, 3.8, 4.3, 4.8, 5.3, 5.8, 6.3, 6.8, 7.3], "epsilon_2": [0.0, 0.0, 0.042, 0.924, 3.123, 4.634, 5.192, 4.978, 4.746]}, "notes_on_the_results": {"remarks": ["HSE06's highest filled and lowest empty levels at Γ, which may be a defect's, lie 4.20, 4.25, 4.35, 4.23 eV apart in the cells. It puts the six levels on each side of the gap 1.16 eV further apart, on average, than r²SCAN does.", "Tauc's line is fitted to the cells' mean r²SCAN spectrum of independent electrons, raised by that much, where α is 30,000 to 200,000 cm⁻¹. α first reaches 10,000 cm⁻¹ at 4.45 eV and 100,000 cm⁻¹ at 4.85 eV.", "The cells' own indices are 2.112, 2.172, 2.150, 2.113, and those cells' mean density is 4.519 g/cm³."]}, "run_times": ["melt and quench on the learned potential PET-MAD-S 1.6 (with VASP's single points, to correct its pressure), 6 runs (99 to 103 atoms): 7,675 to 8,806 s each on 4 vCPUs (AMD EPYC).", "r²SCAN+rVV10 relaxation in VASP, 6 runs (99 to 103 atoms): 1,124 to 5,695 s each on 16 vCPUs (AMD EPYC, Intel Xeon).", "r²SCAN response to a field in VASP, 4 runs (101 to 103 atoms): 1,573 to 2,948 s each on 16 vCPUs (AMD EPYC, Intel Xeon).", "r²SCAN+rVV10 force constants in VASP, 4 runs (101 to 103 atoms): 1,038 to 1,756 s each on 16 vCPUs (AMD EPYC, Intel Xeon).", "r²SCAN+rVV10 elastic constants in VASP, 6 runs (99 to 103 atoms): 1,138 to 4,080 s each on 16 vCPUs (AMD EPYC, Intel Xeon).", "HSE06 levels in VASP, 4 runs (101 to 103 atoms): 386 to 658 s each on 16 vCPUs (AMD EPYC, Intel Xeon).", "r²SCAN optical spectrum in VASP, 4 runs (101 to 103 atoms): 918 to 1,834 s each on 16 vCPUs (AMD EPYC, Intel Xeon)."]}